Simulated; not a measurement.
{"material": "amorphous B₅₆Ca₃₈Al₆ oxide", "family": "silicate glasses and oxynitrides", "design": {"base": "B", "second": "Al", "second_percent": 6, "third": "Ca", "third_percent": 38, "fourth": null, "fourth_percent": 0, "nitrogen": 0}, "nominal_atomic_percent": {"Al": 2.6, "B": 24.24, "Ca": 16.45, "O": 56.71}, "method": "One cell of this glass, which learned potentials quenched from the melt and DFT then relaxed. One cell's values scatter about the glass's. Springs kept the hot anions from pairing. So fast a quench leaves more disorder than a real glass has, and the composition may really crystallise or unmix. VASP then calculated the cells in r²SCAN+rVV10 at one k-point, without spin. A cell counts as relaxed if no force is over 0.15 eV/Å. A learned potential proposes how the ions follow a strain or a field, and directions in which it slides are pinned. That can leave one cell's modulus a fifth too high. The moduli are Voigt's averages, an upper bound. Neighbours are counted within 1.32 times the cation's usual distance to its three nearest anions, and their means are over the cations. The mean bond length averages each kind of bond's median. The formation energy is from the elements' crystals and molecules, whose runs had their own cutoff and k-meshes, with no correction. The electrons' responses are plain r²SCAN's. The spectrum is of independent electrons on a finer mesh, with the empty bands raised by HSE06's shift. Tauc's line is fitted where α is 30,000 to 200,000 per cm, and no gap is given where it ends well below the cells' lowest transitions. The index is at 633 nm, from ε∞ in a finite field, with that spectrum's dispersion.", "check_against_measurements": {"summary": "Against measurements on dense films and bulk glasses of oxides and oxynitrides, this method's mean error, and its root-mean-square error in a change, were: density 1% low and 5% (45 cases); Young's modulus 18% low and 21% (29 cases); index 1% high and 3% (34 cases); dielectric constant κ 3% low and 37% (76 cases); Tauc gap 13% low and 23% (31 cases, and 1 with no value). Over amorphous materials of all sorts, they were 1% high and 2% for 50 bond lengths, and 1% high and 13% for 53 coordination numbers. No formation energy or thermal conductivity was compared.", "properties": {"density": {"bar": "met", "least_change_taken_as_resolved": "12%"}, "Young's modulus": {"bar": "missed, with an error in a change of 21% (23% among films), against a bar of 11% and 64% for predicting no change", "least_change_taken_as_resolved": "26%"}, "refractive index": {"bar": "missed, with an error in a change of 4.1% among films, against a bar of 3.5% and 19% for predicting no change", "least_change_taken_as_resolved": "7%"}, "dielectric constant κ": {"bar": "missed, with an error in a change of 37% (45% among films), against a bar of 15% and 90% for predicting no change", "least_change_taken_as_resolved": "57%"}, "Tauc gap": {"bar": "missed, with an error in a change of 23%, against a bar of 9% and 39% for predicting no change", "least_change_taken_as_resolved": "26%"}, "mean bond length": {"bar": "missed, with an error in a change of 2.7% among films, against a bar of 2% and 22% for predicting no change", "least_change_taken_as_resolved": "4%"}, "mean coordination number": {"bar": "missed, with an error in a change of 13% (15% among films), against a bar of 10% and 69% for predicting no change", "least_change_taken_as_resolved": "17%"}}}, "atoms_in_the_cell": {"Al": 3, "B": 23, "Ca": 16, "O": 55}, "density_g_per_cm3": 2.798, "youngs_modulus_gpa": 81.75, "mean_coordination": 4.738, "mean_bond_length_angstrom": 2.007, "formation_energy_ev_per_atom": -2.96, "static_dielectric_constant": 9.212, "refractive_index": 1.665, "tauc_gap_ev": 6.802, "bulk_modulus_gpa": 59.249, "shear_modulus_gpa": 32.184, "electronic_dielectric_constant": 2.731, "hse06_gap_between_levels_at_gamma_ev": 5.859, "failures": [], "structure_from_the_learned_potential": {"cubic_cell_side_angstrom": 10.331, "positions_angstrom": {"Al": [[9.221, 7.331, 9.703], [6.445, 6.67, 7.946], [3.556, 9.823, 3.155]], "B": [[3.576, 0.277, 5.788], [6.512, 1.269, 6.961], [9.527, 5.046, 7.64], [0.008, 8.971, 4.253], [6.844, 8.995, 6.366], [1.287, 5.91, 0.808], [1.699, 1.3, 6.842], [6.387, 4.203, 2.78], [9.203, 2.313, 1.333], [9.221, 9.744, 9.602], [6.356, 7.877, 9.978], [2.049, 7.526, 4.24], [2.927, 0.157, 0.623], [5.204, 9.65, 1.065], [6.554, 0.405, 4.838], [5.216, 5.014, 6.894], [8.123, 1.817, 3.272], [1.714, 4.787, 8.802], [4.995, 1.615, 0.366], [5.332, 4.266, 0.477], [7.087, 6.462, 3.332], [2.196, 4.538, 2.926], [1.753, 9.988, 8.773]], "Ca": [[4.306, 6.64, 1.94], [3.343, 7.037, 9.132], [7.622, 2.598, 9.114], [8.109, 3.812, 5.694], [9.266, 5.125, 2.164], [0.523, 7.442, 6.948], [0.756, 1.597, 3.574], [0.806, 8.701, 1.503], [4.09, 3.094, 8.465], [9.364, 0.392, 6.99], [4.621, 7.473, 5.312], [0.446, 2.544, 9.653], [7.771, 9.332, 2.413], [4.155, 2.934, 4.341], [4.658, 9.999, 8.365], [1.664, 4.467, 6.027]], "O": [[0.875, 1.81, 5.955], [7.427, 0.8, 3.915], [8.2, 1.513, 1.932], [3.284, 0.627, 4.477], [6.953, 7.677, 6.615], [6.009, 4.814, 1.555], [4.643, 5.028, 9.964], [2.315, 8.914, 8.249], [5.796, 1.223, 5.621], [5.815, 0.539, 0.458], [6.149, 8.479, 0.832], [2.463, 0.166, 1.985], [5.463, 7.938, 8.953], [3.133, 8.143, 3.571], [4.085, 9.457, 6.184], [9.949, 9.809, 3.269], [1.942, 3.547, 8.224], [6.555, 4.909, 7.338], [6.891, 9.99, 7.299], [7.39, 7.023, 9.621], [9.87, 5.203, 6.289], [3.111, 1.23, 6.765], [9.388, 6.234, 8.323], [3.924, 9.408, 0.387], [4.737, 6.263, 7.243], [10.154, 9.115, 5.573], [10.262, 6.593, 0.633], [8.807, 3.406, 0.622], [1.437, 4.792, 10.148], [3.632, 1.472, 0.185], [5.55, 2.888, 0.191], [5.848, 6.907, 3.581], [1.171, 0.703, 8.001], [1.738, 10.308, 10.12], [9.668, 8.827, 8.616], [7.277, 5.012, 3.531], [3.518, 4.804, 2.844], [8.161, 7.098, 2.857], [1.205, 5.174, 2.157], [6.627, 9.358, 5.04], [5.695, 1.652, 8.033], [2.299, 6.906, 0.794], [8.924, 2.701, 3.881], [9.317, 3.81, 8.148], [1.829, 5.88, 8.013], [6.007, 3.032, 3.21], [1.818, 3.611, 3.889], [0.166, 1.984, 1.468], [7.742, 1.917, 6.84], [2.273, 6.724, 5.278], [9.047, 0.724, 9.348], [0.793, 7.864, 3.76], [4.455, 4.066, 6.322], [5.14, 9.779, 2.483], [9.014, 9.005, 0.434]]}}, "structure_relaxed_by_dft": {"cubic_cell_side_angstrom": 10.318, "positions_angstrom": {"Al": [[9.204, 7.318, 9.697], [6.437, 6.65, 7.946], [3.547, 9.807, 3.166]], "B": [[3.58, 0.273, 5.798], [6.504, 1.246, 6.96], [9.52, 5.038, 7.632], [0.0, 8.963, 4.254], [6.842, 8.974, 6.351], [1.291, 5.902, 0.81], [1.692, 1.31, 6.845], [6.391, 4.2, 2.763], [9.189, 2.316, 1.326], [9.197, 9.74, 9.598], [6.349, 7.868, 9.974], [2.04, 7.504, 4.235], [2.911, 0.161, 0.632], [5.202, 9.65, 1.069], [6.537, 0.407, 4.826], [5.212, 4.999, 6.875], [8.106, 1.822, 3.257], [1.723, 4.775, 8.79], [4.982, 1.633, 0.373], [5.324, 4.291, 0.468], [7.089, 6.462, 3.341], [2.211, 4.521, 2.905], [1.728, 9.963, 8.764]], "Ca": [[4.307, 6.636, 1.929], [3.332, 7.033, 9.114], [7.607, 2.615, 9.092], [8.12, 3.793, 5.69], [9.267, 5.122, 2.165], [0.516, 7.429, 6.94], [0.768, 1.6, 3.566], [0.801, 8.69, 1.508], [4.089, 3.089, 8.432], [9.351, 0.39, 6.989], [4.607, 7.457, 5.308], [0.457, 2.539, 9.64], [7.754, 9.33, 2.424], [4.162, 2.926, 4.312], [4.649, 9.99, 8.37], [1.664, 4.453, 6.016]], "O": [[0.875, 1.83, 5.953], [7.412, 0.815, 3.913], [8.189, 1.509, 1.919], [3.268, 0.617, 4.488], [6.956, 7.658, 6.613], [6.016, 4.83, 1.544], [4.64, 5.061, 9.939], [2.287, 8.889, 8.233], [5.768, 1.215, 5.614], [5.807, 0.557, 0.465], [6.147, 8.484, 0.837], [2.451, 0.156, 1.995], [5.46, 7.932, 8.94], [3.129, 8.128, 3.573], [4.094, 9.437, 6.196], [9.933, 9.804, 3.266], [1.951, 3.531, 8.212], [6.546, 4.883, 7.344], [6.876, 9.981, 7.282], [7.379, 7.002, 9.623], [9.86, 5.198, 6.277], [3.11, 1.223, 6.783], [9.381, 6.221, 8.322], [3.918, 9.401, 0.385], [4.735, 6.25, 7.228], [10.141, 9.11, 5.577], [10.252, 6.584, 0.636], [8.793, 3.414, 0.617], [1.447, 4.783, 10.135], [3.612, 1.484, 0.208], [5.523, 2.908, 0.176], [5.842, 6.897, 3.58], [1.156, 0.7, 7.994], [1.723, 10.287, 10.113], [9.644, 8.823, 8.603], [7.274, 5.004, 3.528], [3.536, 4.774, 2.793], [8.169, 7.1, 2.875], [1.211, 5.168, 2.155], [6.624, 9.341, 5.023], [5.688, 1.641, 8.037], [2.302, 6.906, 0.792], [8.92, 2.71, 3.857], [9.32, 3.794, 8.132], [1.836, 5.865, 7.995], [6.008, 3.02, 3.174], [1.841, 3.605, 3.883], [0.171, 1.998, 1.466], [7.728, 1.911, 6.831], [2.264, 6.696, 5.271], [9.026, 0.736, 9.346], [0.785, 7.851, 3.756], [4.451, 4.055, 6.291], [5.131, 9.778, 2.491], [8.998, 8.99, 0.441]]}}, "run_times": ["melt and quench on the learned potential PET-MAD-S 1.6 (with VASP's single points, to correct its pressure), 6 runs (97 to 104 atoms): 2,837 to 10,269 s each on 4 vCPUs (AMD EPYC, Intel Xeon).", "r²SCAN+rVV10 relaxation in VASP, 6 runs (97 to 104 atoms): 377 to 846 s each on 16 vCPUs (AMD EPYC, Intel Xeon).", "r²SCAN response to a field in VASP, 4 runs (97 to 104 atoms): 661 to 1,809 s each on 16 vCPUs (AMD EPYC, Intel Xeon).", "r²SCAN+rVV10 force constants in VASP, 4 runs (97 to 104 atoms): 599 to 1,146 s each on 16 vCPUs (AMD EPYC).", "r²SCAN+rVV10 elastic constants in VASP, 5 runs (97 to 104 atoms): 866 to 1,236 s each on 16 vCPUs (AMD EPYC, Intel Xeon).", "HSE06 levels in VASP, 4 runs (97 to 104 atoms): 121 to 234 s each on 16 vCPUs (AMD EPYC, Intel Xeon).", "r²SCAN optical spectrum in VASP, 4 runs (97 to 104 atoms): 388 to 725 s each on 16 vCPUs (AMD EPYC, Intel Xeon).", "r²SCAN+rVV10 elastic constants in VASP, with no result: 778 s on 16 vCPUs (AMD EPYC)."]}